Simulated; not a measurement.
{"property": "migration barrier of a dopant or an impurity", "host": "C", "host_structure": "diamond-cubic", "guest": "K", "defect": "interstitial K", "charge": 1, "unpaired_electrons": 0, "choice_of_charge": "Only this charge was tried. It needn't be the stable one at a given Fermi level.", "definition": "The highest point of the lowest path that was found on which the guest can travel without end in at least one direction, counted from the defect's lowest form (a form is a relaxed local minimum), at a fixed charge and spin. As for diffusion in equilibrium, the path needn't pass through that form, though a guest that starts there has to get out of it first. The guest may take a host atom's site while that atom stays beside it (within 3.3 Å for the lowest form, unless the path has a lower one, and about 4.7 Å on the way, or 0.3 Å more in the larger cell). It leaves out the energy to form the defect, and any trapping at others.", "method": "Plane-wave PAW DFT in our DFT code, on the host's r²SCAN lattice, with the supercell fixed and all atoms free. Forms were relaxed from many starts and joined by climbing-image elastic bands, in r²SCAN at 420 eV, in 128 sites with one mean-value k-point. The search then went on from its low forms and hops in 432 sites with the Γ point. In all it took 93 relaxations and 99 bands in r²SCAN. r²SCAN's barrier is from single points on the deciding structures, at 520 eV with one mean-value k-point. HSE06's adds to each of those the change from r²SCAN to HSE06 in the 128-site cell, where both relaxed the forms and the bands. HSE06 had no search of its own. The barrier has no spin polarisation. Single points at 420 eV, with the searches' k-points, then tested the lowest form and the highest saddle against r²SCAN's triplet and, if that lay under 2.5 eV above, against a start with opposite spins. Warnings about magnetism can come from those. A charged cell has a uniform background, and no correction, which would nearly cancel in a barrier. There is no zero-point, thermal, spin–orbit or added dispersion term.", "known_errors": "Against measured barriers of interstitials, r²SCAN missed 13 in covalent semiconductors, mostly silicon, by 0.11 eV on average (at worst 0.75 too low); 5 of H, Li and He in TiO₂, SnO₂ and In₂O₃ by 0.42 eV on average (at worst 1.15 too low); and 10 loosely measured ones, most in nitrides, by 0.43 eV on average (at worst 1.15 too low). HSE06 did about as well. None was of a halogen or in HfO₂, ZrO₂ or Al₂O₃, and a measured barrier can include trapping or be along a harder direction. The search can miss a lower form or path. A second one, with other random starts and twice the effort, moved 3 of 97 barriers by over 0.1 eV. VASP, on the same structures, came within 0.02 eV of 18 r²SCAN barriers of closed-shell defects in hosts with a gap, on average, and 0.11 at worst.", "migration_barrier_eV": {"r2SCAN": 2.43, "HSE06": 2.62}, "r2SCAN_barrier_is_for_travel": "in all three dimensions", "directions": {"about": "These are r²SCAN's as relaxed, and those by extent count from form A. Directions and planes are in the conventional cell, and stand for their equivalents, which together may span more dimensions than one path does. All but the lowest had a lighter search, and so are upper bounds.", "r2SCAN_barriers_by_extent_of_travel_eV": {"in all three dimensions": 2.43}}, "path": {"about": "Structures and energies here are r²SCAN's as relaxed, before the final single points, and energies count from form A. A letter stands for all of a form's copies by symmetry, and a hop may be taken either way. Up to five of the lowest forms are listed, with those on the path. Other atoms than those named may lie well off their sites.", "forms": {"A": {"r2SCAN_energy_eV": 0.0, "is": "K 0.8 Å from a site of C, with a displaced C atom 1.6 Å from it. Nearest to the guest are 2 C at 1.57 Å."}, "B": {"r2SCAN_energy_eV": 0.77, "is": "K 0.8 Å from a site of C, with a displaced C atom 2.0 Å from it. Nearest to the guest are 2 C at 1.74 Å and 3 C at 2.00 to 2.17 Å."}, "C": {"r2SCAN_energy_eV": 0.94, "is": "K 0.8 Å from a site of C, with a displaced C atom 1.8 Å from it. Nearest to the guest are 3 C at 1.72 to 1.75 Å."}, "D": {"r2SCAN_energy_eV": 1.14, "is": "K 0.4 Å from a site of C, with a displaced C atom 3.2 Å from it. Nearest to the guest are 2 C at 1.82 to 1.86 Å and 2 C at 2.13 to 2.18 Å."}, "E": {"r2SCAN_energy_eV": 1.59, "is": "K 0.4 Å from a site of C, with a displaced C atom 2.4 Å from it. Nearest to the guest are 5 C at 2.04 to 2.12 Å and 5 C at 2.33 to 2.54 Å."}}, "hops": [{"hop": 1, "between": ["B", "A"], "largest_moves": "C by 0.8 Å and K by 0.7 Å", "r2SCAN_energies_along_it_eV": [0.77, 1.14, 1.9, 2.43, 0.0], "is_the_highest": true}, {"hop": 2, "between": ["C", "B"], "largest_moves": "C by 0.5 Å and C by 0.4 Å", "r2SCAN_energies_along_it_eV": [0.94, 1.0, 0.95, 0.83, 0.77]}, {"hop": 3, "between": ["C", "C"], "largest_moves": "C by 0.8 Å", "r2SCAN_energies_along_it_eV": [0.94, 1.1, 1.22, 1.1, 0.94]}], "a_sequence_of_hops_that_repeats": [1, 2, 3, 2, 1], "at_the_highest_saddle": "Nearest to the guest are 2 C at 1.65 to 1.82 Å and 3 C at 2.04 to 2.05 Å."}, "r2SCAN_as_relaxed_by_sites_in_the_supercell_eV": {"128": 2.17, "432": 2.43, "128, for the larger cell's form and saddle": 2.17}, "structures": {"about": "The cells are the host's r²SCAN ones. The atoms are those within 4.5 Å of the guest, in Å from it, as r²SCAN relaxed them. The saddle needn't lie beside the lowest form.", "space_group": "Fd-3m (227)", "conventional_cell_ang": [[3.56, 0.0, 0.0], [0.0, 3.56, 0.0], [0.0, 0.0, 3.56]], "supercell_ang": [[0.0, 10.68, 10.68], [10.68, 0.0, 10.68], [10.68, 10.68, 0.0]], "lowest_form": ["K 0.00 0.00 0.00", "C -0.91 0.91 -0.91", "C 0.91 -0.91 0.91", "C -1.50 1.50 0.35", "C 0.35 1.50 -1.50", "C -1.50 -0.35 -1.50", "C 1.50 0.35 1.50", "C -0.35 -1.50 1.50", "C 1.50 -1.50 -0.35", "C -0.46 2.23 1.29", "C 1.29 2.23 -0.46", "C -2.23 0.46 1.29", "C 1.29 0.46 -2.23", "C -2.23 -1.29 -0.46", "C -0.46 -1.29 -2.23", "C -1.29 -0.46 2.23", "C 0.46 1.29 2.23", "C 2.23 1.29 0.46", "C 2.23 -0.46 -1.29", "C -1.29 -2.23 0.46", "C 0.46 -2.23 -1.29", "C 0.43 3.13 0.43", "C -3.13 -0.43 0.43", "C 0.43 -0.43 -3.13", "C -0.43 0.43 3.13", "C 3.13 0.43 -0.43", "C -0.43 -3.13 -0.43", "C -2.35 2.35 -0.49", "C -2.35 0.49 -2.35", "C -0.49 2.35 -2.35", "C 2.35 -0.49 2.35", "C 0.49 -2.35 2.35", "C 2.35 -2.35 0.49", "C -1.39 3.20 -1.39", "C -3.20 1.39 -1.39", "C -1.39 1.39 -3.20", "C 1.39 -1.39 3.20", "C 3.20 -1.39 1.39", "C 1.39 -3.20 1.39", "C -1.34 3.11 2.21", "C 2.21 3.11 -1.34", "C -3.11 1.34 2.21", "C 2.21 1.34 -3.11", "C -3.11 -2.21 -1.34", "C -1.34 -2.21 -3.11", "C 1.34 2.21 3.11", "C 3.11 2.21 1.34", "C -2.21 -1.34 3.11", "C -2.21 -3.11 1.34", "C 3.11 -1.34 -2.21", "C 1.34 -3.11 -2.21", "C -0.46 4.03 -0.46", "C -4.03 0.46 -0.46", "C -0.46 0.46 -4.03", "C 0.46 -0.46 4.03", "C 4.03 -0.46 0.46", "C 0.46 -4.03 0.46", "C -2.22 2.22 3.11", "C 3.11 2.22 -2.22", "C -2.22 -3.11 -2.22", "C 2.22 3.11 2.22", "C -3.11 -2.22 2.22", "C 2.22 -2.22 -3.11", "C 1.33 4.00 1.33", "C -4.00 -1.33 1.33", "C 1.33 -1.33 -4.00", "C -1.33 1.33 4.00", "C 4.00 1.33 -1.33", "C -1.33 -4.00 -1.33"], "highest_saddle": ["K 0.00 0.00 0.00", "C -1.19 0.81 0.81", "C 0.48 -1.24 -1.24", "C 1.18 -1.65 0.21", "C 1.17 0.22 -1.65", "C 0.05 1.45 1.45", "C -0.93 -1.40 -1.40", "C -1.75 -0.45 1.38", "C -1.75 1.38 -0.45", "C 1.95 -0.55 1.20", "C 1.95 1.20 -0.55", "C 1.01 0.39 2.16", "C 1.01 2.16 0.39", "C 0.17 -2.33 1.20", "C 0.17 1.20 -2.33", "C -0.73 -1.37 2.14", "C -0.73 2.14 -1.37", "C -1.66 -2.29 -0.50", "C -1.66 -0.50 -2.29", "C 2.84 0.34 0.34", "C -2.56 -1.38 0.40", "C -2.56 0.40 -1.38", "C 0.15 -0.51 3.05", "C 0.15 3.05 -0.51", "C 2.10 -2.46 -0.56", "C 2.10 -0.56 -2.46", "C -0.73 -3.20 0.35", "C -0.73 0.35 -3.20", "C -0.78 2.29 2.29", "C 0.41 -2.34 -2.34", "C -2.61 0.41 2.25", "C -2.61 2.25 0.41", "C -3.43 -0.50 -0.50", "C 2.93 -1.47 -1.47", "C -1.66 1.31 3.12", "C -1.66 3.12 1.31", "C 1.18 -3.31 -1.45", "C 1.18 -1.45 -3.31", "C 2.83 -1.43 2.13", "C 1.93 1.26 3.04", "C 1.93 3.04 1.26", "C 2.83 2.13 -1.43", "C 3.75 -0.55 -0.55", "C -3.47 1.30 1.30", "C 1.06 -3.20 2.13", "C 1.06 2.13 -3.20", "C -0.74 0.39 3.95", "C -0.74 3.95 0.39", "C 3.72 1.25 1.25", "C -1.62 -2.29 3.03", "C -1.62 3.03 -2.29", "C 0.19 -4.10 -0.55", "C 2.83 2.14 2.14", "C 0.19 -0.55 -4.10", "C 1.94 -2.30 3.02", "C 1.94 3.02 -2.30", "C 1.05 -1.41 3.92", "C 1.05 3.92 -1.41", "C -2.53 -3.19 -1.40", "C -2.53 -1.40 -3.19", "C -3.42 -2.29 1.28", "C -3.42 1.28 -2.29", "C -4.32 0.39 0.39", "C 2.92 -3.26 0.36", "C 2.92 0.36 -3.26", "C 0.15 3.11 3.11"]}, "warnings_in_any_run_including_those_set_aside": {"cutoff_below_recommended": "The cutoff of 420 eV is below the recommended 500 eV.", "neb_end_point": "The first end point is at least 0.763 eV higher than another geometry on the same side of the energy maximum, so the barrier from this end point is underestimated.", "barrier_in_doubt": "The path is highest at an end point, so it has no barrier, to the accuracy of force_tolerance.", "gap_may_close": "The band gap may be spurious or overestimated because this calculation uses exact exchange with too few k-points."}, "run_times": ["a first look at one charge, with several r²SCAN relaxations side by side, in our DFT code (129 atoms): 70 s on 16 vCPUs (AMD EPYC).", "a stretch of the search, which is many r²SCAN relaxations and elastic bands, in our DFT code, 2 runs (129 to 433 atoms): 5,834 to 6,296 s each on 16 vCPUs (AMD EPYC).", "r²SCAN single point, in our DFT code, 2 runs (129 atoms): 11 to 13 s each on 16 vCPUs (AMD EPYC).", "r²SCAN single point, at the higher cutoff and on the finer mesh, in our DFT code, 3 runs (433 atoms): 61 to 78 s each on 16 vCPUs (AMD EPYC).", "relaxations in r²SCAN and then in HSE06, in our DFT code (129 atoms): 65 s on 16 vCPUs (AMD EPYC).", "elastic bands in r²SCAN and then in HSE06, with their ends' relaxations, in our DFT code, 2 runs (129 atoms): 279 to 294 s each on 16 vCPUs (AMD EPYC).", "HSE06 single point, in our DFT code (129 atoms): 46 s on 16 vCPUs (AMD EPYC).", "r²SCAN single points that test a closed shell against spin-polarised states, in our DFT code (433 atoms): 200 s on 16 vCPUs (AMD EPYC).", "r²SCAN and HSE06 single points that test a closed shell against spin-polarised states, in our DFT code, 2 runs (129 atoms): 157 to 166 s each on 16 vCPUs (AMD EPYC)."]}